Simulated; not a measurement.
{"formula": "W2MoSe2S4", "space_group": "P-6m2", "property": "point defect", "of": {"defect": "Nb on Mo's site"}, "method": {"name": "DD-RSH-CAM supercell at one k-point, with the atoms held where r²SCAN+rVV10 left them after a search in PBEsol, and corrected for its size", "program": "VASP 6.6.1, with our DFT code for the band gap and the permittivities, and pydefect 0.10.1 for the correction", "known_error": "Four deep acceptors' levels were 0.4 to 1.2 eV deeper than measured."}, "notes": ["Charges from +1 to −1 were calculated, in a supercell of 81 atoms whose images lie 9.6 Å apart. There, at one mean-value k-point, away from Γ, VASP relaxed ten defect structures with PBEsol, and then, with r²SCAN+rVV10, the best at each charge that the defect held. A relaxation stops, often at its first step in the second functional, once it is predicted to gain under 4 meV more in the first or 8 meV in the second, and that gain is counted. One that runs out of steps may have up to 50 meV left. The size correction (after Kumagai and Oba) uses a static permittivity of 5.1 to 14.0 by axis.", "Where Nb has a partly filled d or f shell, its levels are less sure, since its structures and spins come from semilocal functionals, and a hybrid too can misplace such a shell.", "Each charge's spin was chosen at a k-point that splits degenerate levels, and in PBEsol unless another came close there, so a higher one may be the true one. Only the nearest neighbours are listed, so longer bonds may be left out.", "The remaining notes are on the crystal's structure and ground state.", "The gap in r²SCAN+rVV10 is typically 20 to 30% too narrow, by our tests."], "caution": "Some of these results are doubtful; see the notes after them.", "values": {"host_band_gap_eV": 1.56, "stable_charges": [0, -1], "transition_levels": [{"charges": "0/-1", "above_valence_band_eV": null, "below_conduction_band_eV": null}]}, "structure": {"cell": {"a": 3.21, "c": 19.655}, "sites": [["W", "2g", 0, 0, 0.327], ["Mo", "1c", "1/3", "2/3", 0], ["Se", "2g", 0, 0, 0.086], ["S", "2h", "1/3", "2/3", 0.2481], ["S", "2h", "1/3", "2/3", 0.4058]], "relaxed_in": "r²SCAN+rVV10", "starting_structure": "a calculated one from the Alexandria database"}, "ground_state": {"method": "r²SCAN+rVV10", "program": "our DFT code", "energy_above_hull_meV_per_atom": 20, "magnetic_order": "none"}, "notes_on_the_results": {"notes": ["VASP then ran DD-RSH-CAM on two of the defect's structures and on the perfect cell, with the atoms held. Those are the states that were stable in r²SCAN or might become so, with any other spin that lay lowest in PBEsol but that neither of the two could hold, and the hybrid hasn't tested any other charge. The valence-band top is the perfect cell's highest level, moved by r²SCAN's step from its k-point to the true top, and the gap of 1.6 eV is DD-RSH-CAM's by our DFT code. These values leave out spin–orbit coupling, which narrows the ground state's gap by 0.05 eV. DD-RSH-CAM's share of exact exchange falls from 100% at short range to 9% at long range, which is the inverse of the crystal's electronic permittivity, and is half way between at 0.4 Å. Where a band edge is made of d levels whose shell isn't full, DD-RSH-CAM's gap can be far too wide: by 1 to 3 eV in the monoxides from MnO to NiO (Liu et al., 2020, J. Phys.: Condens. Matter 32, 015502). In our tests it is 0.7 eV too wide in TiO₂, whose shell is empty, and in LiCoO₂, whose cobalt has no moment, it is 6.5 eV where HSE06 gives 4.2.", "A carrier is widely spread in the hybrid. In so small a cell its exchange with itself and the size correction then make its level too deep, so that isn't settled. In our tests such acceptors came out 0.15 to 0.35 eV deeper than measured.", "As the Fermi level rises through the gap, the defect's charge goes from 0 to −1. (0/−1) isn't settled, and came out 0.48 eV above the valence-band top and 1.08 eV below the conduction-band bottom. No positive state was found to be stable in the gap.", "Counting from the valence-band top, the study from r²SCAN+rVV10's energies, in HSE06's gap of 1.5 eV, has (0/−1) shallow, about 0.11 eV from the valence-band top by a hydrogen-like model.", "At a charge of 0, with one unpaired electron and 69% of the atoms' spin on four Mo and one Nb, it has 6 Se at 2.55 Å, where Mo had 6 Se at 2.51 Å. At a charge of −1, it has 6 Se at 2.56 Å, where Mo had 6 Se at 2.51 Å.", "At a charge of 0 a carrier has a wide orbital, which in so small a cell gains up to 0.14 eV too much by exchange with itself, so it may be bound that much less."]}, "run_times": {"this_property": ["Our DFT code, r²SCAN DFPT permittivity and Born charges with their ground state (9 atoms, 200 k-points, further k-points of its own for the field's response): 25 s on 16 vCPUs (AMD EPYC).", "Our DFT code, RPA@r²SCAN dielectric matrix at one q-point with its ground state (9 atoms, 9 k-points, 732 empty bands, 150 eV screening cutoff): 23 s on 16 vCPUs (Intel Xeon).", "Our DFT code, DD-RSH-CAM single point (9 atoms, 162 k-points): 38 s on 16 vCPUs (AMD EPYC).", "Our DFT code, DD-RSH-CAM's screened stand-in single point with band energies (9 atoms, 162 k-points, bands at 1 k-point): 2.7 min on 16 vCPUs (Intel Xeon).", "Our DFT code, r²SCAN single point, 2 runs (9 atoms): 16 s (98 k-points) and 18 s (288 k-points) on 4 vCPUs (AMD EPYC).", "Our DFT code, r²SCAN single point with band energies, 3 runs (9 atoms, 98 k-points): from 13 s (bands at 28 k-points) to 22 s (bands at 67 k-points) on 4 vCPUs (AMD EPYC), summing to 48 s.", "Our DFT code, HSE06 single point with band energies (9 atoms, 162 k-points, bands at 1 k-point): 62 s on 16 vCPUs (Intel Xeon).", "Our DFT code, r²SCAN single point with band energies (9 atoms, 162 k-points, bands at 4 k-points): 8 s on 4 vCPUs (Intel Xeon).", "Our DFT code, r²SCAN DFPT Γ-point phonons, permittivity and Born charges with their ground state (9 atoms, 200 k-points, further k-points of its own for the field's response): 52 s on 16 vCPUs (Intel Xeon).", "pydefect, finite-size charge corrections, 10 runs: 2 to 3 s each on 4 vCPUs, summing to 24 s.", "Its runs, timed or not, include those on the perfect crystal, and the semilocal search for the defect's structures."]}}